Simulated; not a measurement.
{"formula": "Al4Sb3As", "space_group": "P-43m", "property": "a dopant's or impurity's charge states, levels and formation energy", "of": {"defect": "Ge on As's site"}, "series": ["Guests on As's site in Al4Sb3As (P-43m)", "Ge on As's site in different crystals"], "results": {"r²SCAN+rVV10": {"method": {"name": "r²SCAN+rVV10 supercell at one k-point, searched from several starting structures in PBEsol, corrected for its size, and set against HSE06's band edges, with the energies of the states that are stable or nearly so from a larger supercell of 96 atoms at four k-points", "program": "VASP 6.6.1 for the supercells and the alignment of the band edges, and our DFT code for the host's permittivities, gap in HSE06 and competing phases, with our own scripts for the search, the relaxations and the size correction", "known_error": "As it's run here, 23 levels of single acceptors were 0.20 eV from measured ones on average, or 48% of their mean depth, and mostly too deep. It gave no value for 1 more, which may be the harder ones. The tests of the method as it's run here weren't blind: the calculation, and our rules for which values count, were refined after results on those cases had been seen, though nothing was fitted to them. With earlier builds and no larger supercell, a blind test missed our pass mark on 15 acceptors, whose depths were 0.20 eV from measured ones on average (75% of the mean depth), and mostly too large. Formation energies were checked only for 8 interstitial 3d metals in Si, and were 0.43 eV (16%) from measured ones on average, and mostly too low.", "formation_energies": "They are VASP's, all shifted by under 0.01 eV, which is our DFT code's difference from it on single points at a charge of −1, each with its own elements. That is because VASP's PAW files here are lighter."}, "values": {"host_band_gap_in_HSE06_eV": 1.42, "stable_charges": [0, -1], "transition_levels": [{"charges": "0/-1", "rests_on": "a hydrogen-like model with r²SCAN's band mass", "above_valence_band_eV": 0.06, "below_conduction_band_eV": 1.36, "kind": "shallow acceptor"}], "formation_energy_with_fermi_level_at_valence_band_top_eV": {"0": 0.78, "-1": 0.84}, "formation_energy_with_fermi_level_in_mid_gap_eV": 0.13, "growth_for_these_energies": {"favours_the_defect": "most", "chemical_potentials_from_elements_at_0_K_eV": {"Ge": 0.0, "As": -1.22}, "in_equilibrium_with": ["the phases into which the crystal would decompose, in its place", "elemental Al", "elemental Ge", "solid AlAs from the Materials Project"]}}, "bader_charges": {"method": "Bader's partition of r²SCAN+rVV10's density in our DFT code, on VASP's structures and spins, in units of e. They are usually much smaller than formal charges.", "by_the_cell's_charge": {"−1": {"guest": -2.22, "atom_that_it_replaces": -2.03, "nearest_neighbours": [{"element": "Al", "count": 4, "mean_charge": 1.84, "in_the_perfect_crystal": 1.91}]}}}, "second_code": {"method": "Our DFT code repeated the stable states in r²SCAN+rVV10 as single points on VASP's structures and spins, with its own PAW files and its own energies of the elements. It then searched each for a lower electronic state, with the spin free and the atoms held. The structures, the band edges, any change in a larger supercell and any hydrogen-like estimate are taken from the first calculation, so those aren't checked.", "formation_energy_from_the_elements_in_mid_gap": {"VASP_eV": 1.34, "dft_eV": 1.34, "difference_as_percent": 0.1}, "search_by_charge": {"−1": "It found no state more than 0.05 eV lower."}}}, "HSE06": {"method": {"name": "HSE06 supercell at one k-point, with the atoms relaxed from where r²SCAN+rVV10 left them after a search in PBEsol, and corrected for its size, with r²SCAN+rVV10's changes of energy in a larger supercell of 96 atoms at four k-points", "program": "Our DFT code, after the semilocal runs in VASP 6.6.1, with our own scripts for the search, the relaxations and the size correction", "known_error": "As it's run here, 22 levels of single acceptors were 0.12 eV from measured ones on average, or 29% of their mean depth. It gave no value for 2 more, which may be the harder ones. The tests of the method as it's run here weren't blind: the calculation, and our rules for which values count, were refined after results on those cases had been seen, though nothing was fitted to them."}, "values": {"host_band_gap_eV": 1.42, "stable_charges": [0, -1], "transition_levels": [{"charges": "0/-1", "rests_on": "a hydrogen-like model with r²SCAN's band mass", "above_valence_band_eV": 0.06, "below_conduction_band_eV": 1.37, "kind": "shallow acceptor"}]}}, "DD-RSH-CAM": {"method": {"name": "DD-RSH-CAM supercell at one k-point, with the atoms relaxed from where r²SCAN+rVV10 left them after a search in PBEsol, and corrected for its size, with r²SCAN+rVV10's changes of energy in a larger supercell of 96 atoms at four k-points", "program": "Our DFT code, after the semilocal runs in VASP 6.6.1, with our own scripts for the search, the relaxations and the size correction", "known_error": "As it's run here, 20 levels of single acceptors were 0.53 eV from measured ones on average, or 122% of their mean depth, and mostly too deep. We count that as a miss. It gave no value for 4 more, which may be the harder ones. The tests of the method as it's run here weren't blind: the calculation, and our rules for which values count, were refined after results on those cases had been seen, though nothing was fitted to them."}, "values": {"host_band_gap_eV": 1.47, "stable_charges": [0, -1], "transition_levels": [{"charges": "0/-1", "rests_on": "a hydrogen-like model with r²SCAN's band mass", "above_valence_band_eV": 0.06, "below_conduction_band_eV": 1.41, "kind": "shallow acceptor"}]}}}, "agreement": "The functionals r²SCAN+rVV10, HSE06 and DD-RSH-CAM agree that this defect can turn negative (an acceptor level), and that it is stable at a charge of 0 and −1. A level counts here however deep it is, and needn't dope the crystal. The one level that can be compared is (0/−1): r²SCAN+rVV10, HSE06 and DD-RSH-CAM make it shallow by the same hydrogen-like model, and differ by under 1% of the gap. These results aren't independent: the hybrids start from r²SCAN+rVV10's structures and spins, or from each other's, and try no other charge, and r²SCAN+rVV10 takes HSE06's band edges.", "formation_energy_from_the_elements_in_mid_gap": {"about": "The guest comes from its element at 0 K, and any atom that it replaces returns to its own, so no compound limits their chemical potentials. The Fermi level is in the middle of HSE06's gap, and each method has its own lowest charge there. The elements have r²SCAN's structures and magnetic orders in each method, but for weak moments and moves worth under 0.05 eV, and any change that r²SCAN found in a larger supercell is added in each. Unless it's noted otherwise, the r²SCAN and rev-vdW-DF2 values are VASP's, shifted by our DFT code's difference from it on single points in r²SCAN. The HSE06 value comes from the same code and supercells as its levels, with no dispersion forces. The rev-vdW-DF2 value comes from single points in VASP on r²SCAN's structures and spins, at each charge within 0.5 eV of the lowest in r²SCAN. HSE06's and rev-vdW-DF2's formation energies haven't been checked against measurements.", "r²SCAN+rVV10": {"program": "VASP, shifted towards our DFT code", "charge": -1, "energy_eV": 1.34}, "HSE06": {"program": "our DFT code", "charge": -1, "energy_eV": 1.3, "by_charge_with_fermi_level_at_valence_band_top_eV": {"−1": 2.02}}, "rev-vdW-DF2": {"program": "VASP, shifted towards our DFT code", "charge": -1, "energy_eV": 1.15}, "agreement": {"on_the_sign": "they agree", "spread_eV": 0.19, "spread_as_percent_of_the_mean_size": 15}}, "explaining_quantities": {"about": "These are for the first supercell, and the charges that came out stable, except those whose energy is only an estimate. Each functional relaxes from the last one's structure, and stops once it's predicted to gain under 8 meV more (16 in r²SCAN, after its first step), so distances may be a few hundredths of an Å off its own minimum, or still the last one's. One k-point can split bonds that should be equal, by as much as 6% for a soft centre in a narrow gap, and so a splitting of that size doesn't show a real distortion. A guest's move off its site may be false too. Orbitals are Kohn–Sham ones at the supercell's one k-point, which misses the band edges, and count from that functional's own valence-band top with no correction for the cell's charge, so they aren't transition levels. The nearest atoms needn't all be bonded.", "host_band_edges_on_r²SCAN+rVV10's_structure_with_the_mean_potentials_aligned": {"r²SCAN+rVV10": {"valence_band_top_eV": 0.0, "conduction_band_bottom_eV": 1.13}, "HSE06": {"valence_band_top_eV": -0.26, "conduction_band_bottom_eV": 1.17}}, "host_static_permittivity_in_r²SCAN_principal_values": [11.3, 11.3, 11.3], "r²SCAN+rVV10": {"moments_and_shares": "within VASP's atomic spheres", "nearest_atoms_of_the_replaced_atom_Å": {"Al": [2.51, 2.51, 2.51, 2.51]}, "by_charge": {"-1": {"no_atom_moved_in_this_functional": true, "nearest_atoms_Å": {"Al": [2.47, 2.47, 2.47, 2.47]}, "guest_off_its_site_Å": 0.0, "largest_move_of_a_host_atom_Å": 0.04, "the_cell's_moment_μB": 0, "highest_filled_orbital": {"eV": -0.34, "percent_on_the_guest": 11}, "lowest_empty_orbital": {"eV": 1.7, "percent_on_the_guest": 1}}}}, "HSE06": {"moments_and_shares": "Hirshfeld's and Voronoi's, in our DFT code", "nearest_atoms_of_the_replaced_atom_Å": {"Al": [2.51, 2.51, 2.51, 2.51]}, "by_charge": {"-1": {"no_atom_moved_in_this_functional": true, "nearest_atoms_Å": {"Al": [2.48, 2.48, 2.48, 2.48]}, "guest_off_its_site_Å": 0.0, "largest_move_of_a_host_atom_Å": 0.04, "the_cell's_moment_μB": 0, "highest_filled_orbital": {"eV": -0.37, "percent_on_the_guest": 8}, "lowest_empty_orbital": {"eV": 2.03, "percent_on_the_guest": 1}}}}, "DD-RSH-CAM": {"moments_and_shares": "Hirshfeld's and Voronoi's, in our DFT code", "nearest_atoms_of_the_replaced_atom_Å": {"Al": [2.51, 2.51, 2.51, 2.51]}, "by_charge": {"-1": {"no_atom_moved_in_this_functional": true, "nearest_atoms_Å": {"Al": [2.47, 2.48, 2.48, 2.48]}, "guest_off_its_site_Å": 0.0, "largest_move_of_a_host_atom_Å": 0.04, "the_cell's_moment_μB": 0, "highest_filled_orbital": {"eV": -0.38, "percent_on_the_guest": 8}, "lowest_empty_orbital": {"eV": 2.07, "percent_on_the_guest": 1}}}}}, "structure": {"host": {"relaxed_in": "r²SCAN+rVV10", "relaxed_by": "our DFT code", "cell": {"a": 6.035}, "sites": [["Al", "4e", 0.2401, 0.2401, 0.2401], ["Sb", "3c", 0, 0.5, 0.5], ["As", "1a", 0, 0, 0]], "starting_structure": "an ordered model of a disordered alloy, made by putting other elements into a structure from the Materials Project or the Crystallography Open Database and relaxing it with the learned potential PET-OMat"}, "defect_in_r²SCAN+rVV10": {"supercell_vectors_Å": [[-6.035, -6.035, 6.035], [-6.035, 6.035, 6.035], [-6.035, 0.0, -12.07]], "the_16_nearest_atoms_from_the_guest_by_charge_Å": {"-1": [["Al", 1.42, -1.44, -1.42], ["Al", -1.42, 1.43, -1.43], ["Al", 1.42, 1.43, 1.43], ["Al", -1.42, -1.44, 1.42], ["Sb", -3.02, -0.03, 3.01], ["Sb", 3.02, -0.03, -3.01], ["Sb", 3.02, 3.02, 0.02], ["Sb", -3.02, 3.02, -0.02], ["Sb", 3.02, 0.01, 3.02], ["Sb", -3.02, 0.01, -3.02], ["Sb", 0.01, 3.03, 3.02], ["Sb", -0.01, 3.03, -3.02], ["Sb", 3.02, -3.03, -0.02], ["Sb", -3.02, -3.04, 0.02], ["Sb", 0.02, -3.04, -3.03], ["Sb", -0.02, -3.04, 3.03]]}}}, "notes": {"on all the methods": ["Charges from +1 to −1 were calculated, in a supercell of 48 atoms whose images lie 10.5 Å apart. There, at one mean-value k-point, away from Γ, VASP relaxed 13 defect structures with PBEsol, and then, with r²SCAN+rVV10, the best at each charge that the defect held. A relaxation stops, often at its first step in the second functional, once it is predicted to gain under 4 meV more in the first or 8 meV in the second (16 after its first step), and that gain is counted. One that runs out of steps may have up to 50 meV left. The size correction (after Kumagai and Oba) uses a static permittivity of 11.3. Of the structures in PBEsol, 4 began from random distortions, at a charge of −1. Where PBEsol left other forms near the best there, the lowest few were relaxed in r²SCAN+rVV10 too. That stage found no clearly lower state that is counted.", "Only the nearest neighbours are listed, so longer bonds may be left out.", "Every value leaves out spin–orbit coupling, which in r²SCAN+rVV10 narrows the host's gap by 0.18 eV (16%).", "The host was relaxed with its symmetry kept. On a coarser k-mesh that both codes took, VASP's gap with the supercell's PAW files differs from our DFT code's in HSE06 by +0.018 eV (+1.3%), and in DD-RSH-CAM by +0.088 eV (+6.0%). The conduction-band bottom is set by our DFT code's gap, so depths below it from VASP's cells would change by as much against VASP's own.", "DD-RSH-CAM's share of exact exchange comes from the electronic permittivity in r²SCAN, and wasn't made self-consistent. Fitted to the screening in the random-phase approximation on r²SCAN's bands, its inverse range is 1.16 Å⁻¹.", "The search can still miss a lower structure. In 91 settled defects of a random sample, twelve further random starting structures at each charge that they held lowered the least energy at some Fermi level by over 0.1 eV in 11, in r²SCAN's first supercell. The median of those falls was 0.4 eV (17% of the gap), and the largest 1.9 eV. Counting unstable charges too, 27 of 424 states fell by over 0.1 eV. This record's values include no such further random structures.", "To scale any error here, 0.1 eV is 7% of this crystal's gap in HSE06. The tests and other runs of ours that the methods' notes cite mostly used earlier builds of the programs."], "on r²SCAN+rVV10": ["Aligned by the mean electrostatic potential, HSE06's valence-band top lies 0.26 eV below r²SCAN+rVV10's, and its conduction-band bottom 0.04 eV above r²SCAN+rVV10's, whose gap is 1.13 eV with the supercell's settings. Unless it is said below, a deep level stays put while those edges move, so its depth changes by that edge's shift.", "With r²SCAN+rVV10, VASP also relaxed the states that are stable or nearly so in a larger supercell, of 96 atoms whose images lie 14.8 Å apart, and corrected them likewise. That changed their energies by +0.01 eV at −1. In that cell they and the perfect crystal were last relaxed with four k-points in place of one, which by itself changed their energies by up to 0.02 eV. The results include those changes, while the structures are the first cell's. Any other charge takes the change of the nearest one that was repeated. Counting from the valence-band top, the first cell alone gave (0/−1) shallow, about 0.059 eV from the valence-band top by a hydrogen-like model.", "The level (0/−1) is shallow: no deeper state of its hole was found by a search that began in PBEsol, and a hydrogen-like model with a calculated band mass of 0.55 free-electron masses binds it by roughly 0.059 eV.", "At a charge of −1, it has 4 Al at 2.47 Å, where As had 4 Al at 2.51 Å.", "These energies put the crystal 26 meV per atom above its competing phases of other formulas, which is within the functional's error, so it is taken as level with them, which narrows the chemical potentials' range or fixes them.", "With the Fermi level less than 0.58 eV below the conduction-band bottom its energy is below zero, so it would form until it had pushed the Fermi level back.", "The chemical potentials rest on energies at 0 K in r²SCAN+rVV10, by our DFT code, of the elements, the host and any competing phases, each relaxed within its symmetry and searched for lower magnetic states in small cells. Those phases were picked from lists of known and predicted crystals by earlier calculations and learned potentials' estimates, so one may have been missed. Unmeasured cells that seem to be only the host with a little of the guest weren't counted."], "on HSE06": ["Our DFT code then relaxed the perfect cell and two of the defect's structures in HSE06, on the same lattice but without dispersion forces. The perfect cell's atoms moved by up to 0.01 Å, which gained 0.00 eV, and the defect's structures were given the same moves beforehand. The valence-band top and the gap of 1.42 eV are HSE06's by our DFT code for the crystal's own cell, whose atoms were relaxed likewise, but on a k-mesh and with its symmetry kept. That hardly changed the gap.", "At each structure's end our DFT code searched for a lower electronic state, with the net spin free. The atoms were held in that search, so it can miss a state that is lower only once they have moved. For the states that count it found none more than 0.03 eV lower.", "With r²SCAN+rVV10, VASP also relaxed the states that are stable or nearly so in a larger supercell, of 96 atoms whose images lie 14.8 Å apart, and corrected them likewise. That changed their energies by +0.01 eV at −1. In that cell they and the perfect crystal were last relaxed with four k-points in place of one, which by itself changed their energies by up to 0.02 eV. HSE06 wasn't run in that cell, and its energies at those charges are given the same changes. Any other charge takes the change of the nearest one that was repeated.", "As the Fermi level rises through the gap, the defect's charge goes from 0 to −1. (0/−1) is shallow: no deeper state of its hole was found, and a hydrogen-like model with a calculated band mass of 0.55 free-electron masses binds it by roughly 0.059 eV. No positive state was found to be stable in the gap.", "Counting from the valence-band top, the study from r²SCAN+rVV10's energies, in the same gap, has (0/−1) shallow, about 0.059 eV from the valence-band top by a hydrogen-like model.", "At a charge of −1, it has 4 Al at 2.48 Å, where As had 4 Al at 2.52 Å.", "The defect's own relaxation in HSE06 gained 0.01 eV at 0 and 0.00 eV at −1.", "A shallow level's depth isn't the hybrid's own, since the model takes the mass and permittivity that the study in r²SCAN used."], "on DD-RSH-CAM": ["Our DFT code then relaxed the perfect cell and two of the defect's structures in DD-RSH-CAM, on the same lattice but without dispersion forces. The perfect cell's atoms hardly moved. The valence-band top and the gap of 1.47 eV are DD-RSH-CAM's by our DFT code for the crystal's own cell, whose atoms were relaxed likewise, but on a k-mesh and with its symmetry kept. That hardly changed the gap. DD-RSH-CAM's share of exact exchange falls from 100% at short range to 10% at long range, which is the inverse of the crystal's electronic permittivity, and is half way between at 0.4 Å.", "At each structure's end our DFT code searched for a lower electronic state, with the net spin free. The atoms were held in that search, so it can miss a state that is lower only once they have moved. For the states that count it found none more than 0.03 eV lower.", "With r²SCAN+rVV10, VASP also relaxed the states that are stable or nearly so in a larger supercell, of 96 atoms whose images lie 14.8 Å apart, and corrected them likewise. That changed their energies by +0.01 eV at −1. In that cell they and the perfect crystal were last relaxed with four k-points in place of one, which by itself changed their energies by up to 0.02 eV. DD-RSH-CAM wasn't run in that cell, and its energies at those charges are given the same changes. Any other charge takes the change of the nearest one that was repeated.", "As the Fermi level rises through the gap, the defect's charge goes from 0 to −1. (0/−1) is shallow: no deeper state of its hole was found, and a hydrogen-like model with a calculated band mass of 0.55 free-electron masses binds it by roughly 0.059 eV. No positive state was found to be stable in the gap.", "Counting from the valence-band top, the study from r²SCAN+rVV10's energies, in HSE06's gap of 1.4 eV, has (0/−1) shallow, about 0.059 eV from the valence-band top by a hydrogen-like model.", "At a charge of −1, it has 4 Al at 2.48 Å, where As had 4 Al at 2.51 Å.", "The defect's own relaxation in DD-RSH-CAM gained 0.01 eV at 0 and 0.00 eV at −1.", "A shallow level's depth isn't the hybrid's own, since the model takes the mass and permittivity that the study in r²SCAN used."]}, "run_times": ["HSE06 single point, with a search for lower states, in our DFT code (48 atoms): 87 s on 8 vCPUs (AMD EPYC).", "HSE06 relaxation, with a search for lower states, in our DFT code (48 atoms): 15 s on one H200.", "HSE06 band edges of the host in our DFT code (8 atoms): 7 s on 16 vCPUs (AMD EPYC).", "HSE06 relaxation of the host's own cell in our DFT code (8 atoms): 12 s on 8 vCPUs (Intel Xeon).", "HSE06 band edges of the host in our DFT code (8 atoms): 7 s on 8 vCPUs (AMD EPYC).", "HSE06 relaxation, with a search for lower states, in our DFT code, 2 runs (48 atoms): 273 to 554 s each on 8 vCPUs (AMD EPYC, Intel Xeon).", "DD-RSH-CAM single point, with a search for lower states, in our DFT code (48 atoms): 124 s on 8 vCPUs (AMD EPYC).", "DD-RSH-CAM relaxation, with a search for lower states, in our DFT code, 3 runs (48 atoms): 78 to 726 s each on 8 vCPUs (AMD EPYC).", "DD-RSH-CAM band edges of the host in our DFT code (8 atoms): 8 s on 16 vCPUs (AMD EPYC).", "DD-RSH-CAM relaxation of the host's own cell in our DFT code (8 atoms): 22 s on 8 vCPUs (Intel Xeon).", "DD-RSH-CAM band edges of the host in our DFT code (8 atoms): 44 s on 8 vCPUs (Intel Xeon).", "HSE06 single point of a reference in our DFT code, 2 runs (2 atoms): 16 to 28 s each on 8 vCPUs (AMD EPYC).", "r²SCAN+rVV10 single point, with a search for lower states, in our DFT code, 2 runs (48 atoms): 63 to 94 s each on 8 vCPUs (Intel Xeon).", "r²SCAN+rVV10 single point of a reference in our DFT code, 2 runs (2 atoms): 8 s each on 8 vCPUs (Intel Xeon)."]}